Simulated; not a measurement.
{"formula": "MoSi2", "space_group": "I4/mmm", "property": "relaxed structure and ground state", "method": {"name": "BEEF-vdW", "program": "VASP 6.6.1", "in_general": "The crystal is relaxed with density functional theory in VASP, a plane-wave PAW code, using BEEF-vdW, a nonlocal van der Waals functional that was trained on molecules, solids and surfaces, with spin. DFT starts from a learned potential's guess (PET-MAD or PET-OMat) where that lies near the starting structure, and from the starting structure too where the guess goes far. A few collinear magnetic orders are tried wherever a moment survives, and the relaxation keeps the starting symmetry unless such an order lowers it. All this is at 0 K, for perfectly ordered crystals, without zero-point energy, spin–orbit coupling or a Hubbard U. VASP gives the energies, forces and stresses, and our own optimiser moves the atoms and the cell, with the stress corrected for the finite cutoff."}, "structure": {"cell": {"a": 3.211, "c": 7.868}, "sites": [["Mo", "2a", 0, 0, 0], ["Si", "4e", 0, 0, 0.3348]], "relaxed_in": "BEEF-vdW", "starting_structure": "a measured one from the Crystallography Open Database", "before_relaxation": {"space_group": "I4/mmm", "cell": {"a": 3.2, "c": 7.861}, "sites": [["Mo", "2a", 0, 0, 0], ["Si", "4e", 0, 0, 0.333]]}}, "values": {"volume_Å3_per_atom": 13.52, "density_g_per_cm3": 6.23, "formation_energy_eV_per_atom": -0.475, "band_gap_eV": 0.0, "magnetic_order": "none"}, "measured": ["Measured at an unlisted temperature: a = 3.200 Å and c = 7.861 Å (Zeitschrift für Physikalische Chemie (Leipzig) 128, 39, 1927; COD 1010282). Cells that old were often given in kX units, and so may be 0.2% too short. The relaxed volume is 0.8% larger. In the measured cell, the relaxed fractional coordinates put every atom within 0.02 Å of its measured place."], "notes_on_the_results": {"notes": ["Relaxed MoSi₂: space group I4/mmm, 3 atoms in the primitive cell, 13.52 Å³ per atom, 6.23 g/cm³", "Neighbours: Mo has 10 Si (8 at 2.62 and 2 at 2.63 Å) and 4 Mo at 3.21 Å. Si has 5 Si (1 at 2.60 and 4 at 2.63 Å) and 5 Mo (4 at 2.62 and 1 at 2.63 Å).", "Formation energy: −0.475 eV per atom, from bcc Mo (space group Im-3m) and Si (space group Fd-3m).", "Magnetism: no moments. No lower state came from starting with parallel spins.", "Band gap (BEEF-vdW): none, so it is a metal. Its electrons could fill whole bands, but these overlap the next by at least 0.92 eV. The density of states at the Fermi level, averaged over about 0.1 eV, is 0.08 per eV per atom."]}, "run_times": {"this_calculation": ["VASP, BEEF-vdW single point, 3 runs (3 atoms, light settings): from 15 s (576 k-points) to 24 s (576 k-points, spin-polarised) on 16 vCPUs (AMD EPYC), summing to 57 s.", "The learned potential PET-OMat, finite-difference Hessian to precondition DFT's relaxation, 2 runs (3 atoms): 9 to 14 s each on 4 vCPUs (Intel Xeon).", "VASP, BEEF-vdW relaxation, 2 runs (3 atoms): 56 s (512 k-points, 4 steps) and 1.7 min (3,087 k-points, 3 steps) on 16 vCPUs.", "VASP, BEEF-vdW single point with band energies (3 atoms, 1,125 k-points, bands at 284 k-points): 39 s on 16 vCPUs (Intel Xeon).", "Together these used 69 vCPU-minutes."]}}